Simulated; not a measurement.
{"formula": "La2Ru3Ge5", "space_group": "Ibam", "property": "electron–phonon coupling and superconductivity", "method": {"name": "An attempt at harmonic phonons and their coupling to the electrons by linear response in r²SCAN, without spin–orbit coupling", "program": "dft", "known_error": "In our tests, several metals that have been made had an imaginary phonon in PBEsol, and of the 48 that didn't, three had one in r²SCAN."}, "caution": "The crystal's structure or ground state is in some doubt; see the notes after the results.", "structure": {"cell": {"a": 10.03, "b": 12.557, "c": 5.929}, "sites": [["La", "8j", 0.2308, 0.3643, 0], ["Ru", "4a", 0, 0, 0.25], ["Ru", "8j", 0.0946, 0.6451, 0], ["Ge", "4b", 0.5, 0, 0.25], ["Ge", "8g", 0, 0.2117, 0.25], ["Ge", "8j", 0.1669, 0.0925, 0]], "relaxed_in": "r²SCAN", "starting_structure": "a calculated one from the Materials Project"}, "values": {"electron_phonon_coupling_lambda": null, "superconducting_temperature_K": null}, "ground_state": {"method": "r²SCAN", "program": "dft", "energy_above_hull_meV_per_atom": 14, "magnetic_order": "none"}, "notes_on_the_results": {"notes": ["No value is given. In r²SCAN it has an imaginary harmonic phonon, of 7.6i meV at q = (0, 1, 0) in the reciprocal axes of the cell that is given. The crystal may distort, or be held by its atoms' own motion, or the functional may be wrong. In that phonon, Ru has 76% of the atoms' mean square displacement and Ge 23%. That displacement is 81% along c and 19% along b. Of the mean square motion between Ru and its nearest neighbours (Ge), 13% is along the bonds and the rest across them.", "The remaining notes are on the crystal's structure and ground state.", "Learned potentials relaxed some other structures of this formula and put them higher, and DFT didn't calculate them, so one may still be lower."]}, "run_times": {"this_property": ["r²SCAN single point (20 atoms, 32 k-points): 14 s on 4 vCPUs (Intel Xeon).", "r²SCAN single point (20 atoms, 288 k-points): 14 s on 16 vCPUs (AMD EPYC).", "r²SCAN relaxation (20 atoms, 135 k-points, 2 steps): 20 s on 16 vCPUs (Intel Xeon).", "r²SCAN DFPT electron–phonon coupling with its ground state, Boltzmann resistivity and Eliashberg equations, stopped early after an imaginary phonon (20 atoms, 108 k-points, 4-point q-mesh): 8.7 min on 60 vCPUs (Intel Xeon).", "Together these used 8.9 vCPU-hours."]}}